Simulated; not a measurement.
{"formula": "Y2Ni3RhGa4", "space_group": "P-4m2", "property": "surface energy and work function", "of": {"face": "(1 1 2)", "termination": "NiGa, with Y2NiRhGa2 at 0.59 Å beneath it as cut"}, "method": {"name": "r²SCAN on a slab", "program": "dft", "known_error": "In our r²SCAN tests, work functions were 0.2 eV too low on average and up to 0.7 (37 faces of 16 crystals), and five elements' mean surface energies within 21% of measurement; compounds' are untested."}, "notes": ["The slab has no spin, so any moment that Ni would take up at the face is left out.", "The surface stress is rough: in our test on one face of a metal, it went from 0.8 to 1.9 N/m with the mesh and the thickness.", "The cut breaks 12.2 Y–Ga (3.10 to 3.18 Å), 9.1 Ni–Ga (2.40 to 2.43 Å), 9.1 Y–Ni (3.10 to 3.22 Å), 3.0 Ga–Ga (2.88 Å), 3.0 Ni–Rh (2.88 Å), 3.0 Rh–Ga (2.43 Å) and 3.0 Y–Rh (3.22 Å) bonds per nm², for the two new faces together.", "The slab is bare and stoichiometric. A learned potential (PET-OMat) chose its cut and starting positions, from which r²SCAN relaxed it. A reconstruction may have been missed, and no other thickness was tried."], "structure": {"cell": {"a": 4.068, "c": 9.869}, "sites": [["Y", "2g", 0, 0.5, 0.2527], ["Ni", "1a", 0, 0, 0], ["Ni", "2g", 0, 0.5, 0.6292], ["Rh", "1b", 0.5, 0.5, 0], ["Ga", "1c", 0.5, 0.5, 0.5], ["Ga", "1d", 0, 0, 0.5], ["Ga", "2g", 0, 0.5, 0.8654]], "relaxed_in": "r²SCAN", "starting_structure": "a calculated one from the Alexandria database", "slab": {"atoms": 50, "thickness_A": 12.4, "surface_cell": {"a": 5.75, "b": 11.42, "gamma": 90.0}}}, "values": {"surface_energy_J_per_m2": 1.41, "work_function_eV": 4.12, "tensile_surface_stress_averaged_over_directions_N_per_m": 1.4, "outer_atoms_move_out_from_slab_middle_A": {"Ga": 0.06, "Ni": -0.35}}, "ground_state": {"method": "r²SCAN", "program": "dft", "energy_above_hull_meV_per_atom": 14, "magnetic_order": "none"}, "run_times": {"this_property": ["The learned potential PET-OMat, first guess at the structure, which DFT may not use (10 atoms): 8 s on 4 vCPUs (AMD EPYC).", "The learned potential PET-OMat, screening and relaxations of candidate slabs, 3 runs (at most 112 atoms): from 25 s (1 face) to 3.7 min (13 faces) on 16 vCPUs (Intel Xeon), summing to 4.6 min.", "r²SCAN relaxation in a fixed cell, 4 runs (cell with vacuum): from 21 s (20 atoms, 81 k-points, 4 steps) to 7.5 min (50 atoms, 28 k-points, 6 steps) on 16 vCPUs, summing to 9.3 min.", "r²SCAN single point, 7 runs: from 40 s (10 atoms, 1,350 k-points) to 2.7 min (20 atoms, 196 k-points, cell with vacuum) on 16 vCPUs, summing to 9.6 min.", "Together these used 6.3 vCPU-hours.", "These runs were for 4 cuts of its faces together."]}}